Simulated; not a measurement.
{"formula": "Mn3Ni5", "space_group": "Cmmm", "property": "orbital make-up of the electronic states", "method": {"name": "r²SCAN, with Löwdin's projections of the states", "program": "our DFT code", "known_error": "In our tests on 61 crystals, our DFT code and VASP agreed within 0.05 eV on a centre and 1 point on a share nine times in ten, but another choice of orbitals often changes a share by 10 to 60% of itself, and typically moves a centre by 0.1 eV, or by 0.3 for an early metal's d and 0.7 for a metal's p."}, "notes": ["Our DFT code projects the states on free atoms' orbitals, made orthogonal by Löwdin's method, and our own script averages over energy, so counts and shares are approximate.", "A shell's centre is the mean energy of the middle 80% of its filled states, over all its element's atoms, and its marks are the means around their 10% and 90% points. Its count includes its share of the bonds, so a formally empty shell has one too.", "Energies are from the Fermi level, and states are counted down to −12 eV. A shell may have gaps between its marks, so its centre is a mean and needn't be a level. Weight in a distant band can pull a mark far out, and the centre too.", "Densities of states are of both spins, and are converged to about 5%, except beside narrow peaks and in dips. Those at the Fermi level are averaged over about 0.1 eV, so beside a steep edge they take in its tail.", "The rest of the states lies in shells that aren't named, such as most elements' outer s, or in no orbital, as between the atoms. Most metals' empty p shells aren't projected on, so their neighbours' counts and shares take in part of that weight.", "The remaining notes are on the crystal's structure and ground state.", "r²SCAN can give a metal moments that are too large, or that the real one lacks, and can choose the wrong order.", "r²SCAN's large moments on Mn made several metals' volumes over 5% too large in our tests."], "values": {"filled_shells": {"Mn 3d": {"electrons_per_atom": 5.6, "centre_eV": -3.07, "lower_mark_eV": -4.7, "upper_mark_eV": -1.1}, "Ni 3d": {"electrons_per_atom": 8.8, "centre_eV": -2.1, "lower_mark_eV": -4.0, "upper_mark_eV": -0.8}}, "states_at_the_fermi_level_per_eV_per_atom": 0.62, "mean_states_per_eV_per_atom_in_ranges_from_the_fermi_level": {"−1.5 to 0 eV": 1.59, "−0.3 to 0 eV": 0.56, "0 to 0.3 eV": 0.58, "0 to 1.5 eV": 0.65}, "shares_at_the_fermi_level_percent": {"Ni 3d": 72, "Mn 3d": 15, "the rest": 13}, "states_at_the_fermi_level_per_eV_per_atom_of_its_element": {"Mn 3d": 0.24, "Ni 3d": 0.72}}, "structure": {"cell": {"a": 7.121, "b": 7.219, "c": 3.577}, "sites": [["Mn", "2a", 0, 0, 0], ["Mn", "4j", 0, 0.2573, 0.5], ["Ni", "2b", 0.5, 0, 0], ["Ni", "4e", 0.25, 0.25, 0], ["Ni", "4h", 0.2513, 0, 0.5]], "relaxed_in": "r²SCAN", "starting_structure": "a calculated one from the Alexandria database"}, "ground_state": {"method": "r²SCAN", "program": "our DFT code", "energy_above_hull_meV_per_atom": 29, "magnetic_order": "ferrimagnetic"}, "notes_on_the_results": {"notes": ["Within 1.5 eV of the Fermi level the density of states, per eV and atom and averaged over about 0.1 eV, is highest (2.72) at −1.05 eV. Within 1.5 eV of the Fermi level it is lowest (0.16) at +0.55 eV."]}, "run_times": {"this_property": ["Our DFT code, r²SCAN single point with density of states (8 atoms, 490 k-points, 3,042-point k-mesh for the density of states, spin-polarised): 48 s on 16 vCPUs (AMD EPYC)."]}}